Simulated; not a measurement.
{"material": "amorphous In₄₂Zn₃₅Ga₂₃ oxide", "nominal_atomic_percent": {"Ga": 9.89, "In": 18.06, "O": 56.99, "Zn": 15.05}, "how_its_cells_were_made": "The learned potential PET-MAD-S 1.6 cooled 6 melts of about 100 atoms (starting temperature 3200 to 3600 K) at 70 to 220 K/ps, with its pressure corrected to DFT's, to 45% of their starting temperature, and then to 300 K in a few ps. VASP, in r²SCAN+rVV10 without spin, then relaxed each glass's atoms and volume at 0 K. Springs kept the hot anions from pairing. So fast a quench leaves more disorder than a real glass has, and the composition may really crystallise or unmix.", "cell": "Number 6 of 6. One cell's values scatter about the glass's.", "atoms_in_the_cell": {"Ga": 10, "In": 18, "O": 57, "Zn": 15}, "structure": {"method": "A learned potential's quench, last relaxed in r²SCAN+rVV10 by our DFT code.", "cubic_cell_side_angstrom": 10.807, "positions_angstrom": {"Ga": [[1.38, 0.78, 8.13], [0.47, 4.81, 4.39], [8.51, 8.19, 1.63], [1.44, 2.13, 0.53], [7.03, 4.78, 0.71], [1.17, 7.95, 1.85], [2.18, 9.29, 9.8], [5.09, 3.88, 3.05], [4.83, 7.28, 0.32], [9.04, 7.14, 4.41]], "In": [[4.18, 7.73, 7.32], [10.06, 9.2, 7.56], [6.81, 8.84, 6.33], [10.32, 4.75, 0.9], [8.34, 3.85, 3.98], [6.49, 3.11, 8.54], [9.29, 5.23, 7.1], [7.84, 1.71, 1.13], [7.51, 6.65, 9.22], [8.36, 10.64, 4.06], [9.57, 2.04, 9.39], [2.36, 10.71, 2.35], [6.13, 5.42, 5.87], [4.72, 2.29, 0.28], [4.09, 7.16, 3.8], [6.93, 9.84, 9.63], [10.17, 2.15, 6.49], [5.54, 9.73, 1.89]], "O": [[4.49, 3.13, 9.13], [9.56, 2.82, 0.49], [2.3, 9.11, 0.82], [8.59, 0.35, 10.45], [8.23, 2.25, 7.69], [10.27, 3.77, 8.21], [0.91, 9.38, 6.37], [0.54, 6.58, 0.28], [6.81, 3.12, 10.64], [4.5, 2.29, 3.68], [0.27, 9.33, 9.55], [2.23, 6.59, 2.63], [10.35, 0.56, 7.91], [6.84, 3.44, 5.41], [4.58, 5.59, 7.3], [5.25, 9.06, 10.68], [4.74, 5.2, 4.24], [6.73, 0.16, 5.34], [6.01, 5.95, 10.52], [4.07, 9.86, 3.38], [1.26, 9.12, 3.45], [9.99, 0.78, 4.93], [5.71, 7.46, 5.3], [4.41, 4.08, 1.37], [8.14, 8.26, 10.58], [2.18, 5.16, 8.19], [7.3, 4.99, 7.89], [8.53, 1.78, 3.08], [4.12, 1.37, 6.15], [7.61, 9.63, 2.4], [2.78, 10.76, 8.86], [1.63, 1.23, 3.88], [2.96, 7.18, 5.6], [3.44, 6.19, 10.61], [1.44, 3.92, 0.78], [1.5, 2.09, 6.83], [3.03, 1.27, 0.87], [2.05, 4.21, 4.96], [5.96, 0.82, 1.12], [8.16, 5.82, 5.35], [8.08, 9.8, 7.76], [0.99, 2.0, 9.56], [8.6, 5.51, 0.03], [10.33, 4.05, 2.95], [4.75, 9.63, 6.74], [8.69, 6.73, 2.68], [6.21, 7.96, 8.24], [10.76, 6.53, 4.89], [6.08, 0.8, 8.68], [9.94, 3.91, 5.46], [0.44, 0.82, 1.47], [2.64, 7.94, 8.7], [9.48, 7.11, 8.19], [8.71, 8.78, 5.19], [5.2, 7.59, 2.1], [10.27, 8.74, 1.42], [6.93, 4.13, 2.44]], "Zn": [[1.4, 3.51, 8.32], [4.37, 0.44, 7.86], [10.27, 10.36, 0.34], [2.81, 2.38, 4.98], [1.76, 6.43, 9.57], [7.35, 0.69, 7.12], [4.06, 5.01, 9.14], [10.07, 7.68, 10.15], [2.79, 5.17, 1.4], [5.7, 1.97, 5.15], [1.29, 7.94, 5.08], [10.61, 1.85, 3.08], [2.88, 5.29, 6.29], [4.36, 10.53, 5.1], [0.85, 10.57, 4.9]]}}, "density": {"method": "The volume that VASP's r²SCAN+rVV10 gave after the learned potential's quench.", "known_error": "It was 4% from the measured density (root mean square) in 45 oxide glasses and dense films.", "g_per_cm3": 6.13}, "thermal_conductivity": {"method": "Calculated by the harmonic theory of Allen and Feldman, in r²SCAN+rVV10 without spin, by our plane-wave PAW DFT code. That relaxed the cell's atoms again at its volume, to 0.003 eV/Å, and found its force constants by perturbation theory, at 500 eV and Γ. They were interpolated to 4×4×4 wavevectors, with the long-ranged forces of the Born charges. A mode's diffusivity sums its couplings to the others by the heat flux, and we gave that sum's delta function a Gaussian's standard deviation of 0.95 meV, which is four spacings of the lower half of the modes. The modes have Bose–Einstein statistics, and the structure is frozen at every temperature. Anharmonicity, the long free paths of sound waves, any electrons' heat and a film's interfaces are left out.", "known_error": "It usually reads low, and it failed its check on films. For about 55 bulk oxide glasses at room temperature, it gave a median 0.8 of the measured value, and 0.65 to 1.1 for eight in ten. About a quarter of those were measured as diffusivities, which we multiplied by our own heat capacities. For 19 oxide and nitride films the median was 0.8 too, but that range was 0.5 to 1.6, and it predicted the changes between one laboratory's films no better than assuming none. In–Zn and In–Ga–Zn oxides read 0.45 to 0.75, and no oxide of Hf or Zr could be checked. Other temperatures are nearly unchecked, and the cold values can be much lower still, as Si₃N₄'s was at 100 K.", "at_300_k_w_per_m_k": 0.748, "along_x_y_and_z_at_300_k_w_per_m_k": [0.75, 0.773, 0.722], "by_temperature_w_per_m_k": {"100 K": 0.439, "150 K": 0.567, "200 K": 0.652, "250 K": 0.709, "300 K": 0.748, "400 K": 0.796, "500 K": 0.821, "600 K": 0.836}}, "dielectric_response": {"method": "Perturbation theory in r²SCAN+rVV10 by our DFT code, on a shifted 2×2×2 mesh, with the ions' part from the harmonic modes at Γ. One soft mode can dominate that part in a cell.", "known_error": "These weren't themselves checked against measurements. In 356 oxide cells both constants were a median 2% above those of a method in VASP, whose static constant erred by about 25% against measured oxides. That one was 1.6 to 1.8 times too high for five of nine films with much La or Zr, and only 0.4 to 0.6 of the four highest measured constants, those of Nb₂O₅, SrTa₂O₆, LaLuO₃ and a bismuth borate.", "electronic_dielectric_constant": 4.26, "static_dielectric_constant": 12.8, "mean_born_charges_e": {"Ga": 2.86, "In": 3.22, "O": -2.07, "Zn": 2.1}}, "notes_on_the_results": {"remarks": ["1 of the 6 melts showed Bragg peaks at first, and ended amorphous only when cooled again, faster."]}, "run_times": ["r²SCAN+rVV10 relaxation, perturbation theory with a field and Allen–Feldman sums in our DFT code (100 atoms): 933 s on 16 vCPUs (AMD EPYC)."]}